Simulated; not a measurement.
{"formula": "Mn3NiPd4", "space_group": "Fmmm", "property": "relaxed structure and formation energy", "method": {"name": "r²SCAN", "program": "dft", "known_error": "On magnetic metals in our tests, it missed measured formation enthalpies by 0.08 eV per atom and volumes by 2% on average. Its competing phases and elements may have used any of our builds. Put on one zero, their energies agreed within 0.13 meV per atom in nine of ten, but about one magnetic run in fifty ended in another state."}, "notes": ["A learned potential took the relaxation's first steps, and DFT finished it. No distortion of lower symmetry was looked for, except any that an order of spins or orbitals brings, so the crystal may be unstable against one.", "The hull is built from a list of measured and predicted phases of these elements, in the same method. Most of those were relaxed by a learned potential and then loosely by DFT, which in a few left the potential's cell as it was.", "In our tests the cohesive energies of 22 transition metals missed by 0.4 eV per atom on average, and a compound carries its elements' errors in proportion.", "The states at the Fermi level are averaged over about 0.1 eV.", "A label such as Mn1 counts that element's sites, in the structure's order.", "The formation energy is relative to antiferromagnetic δ-Mn (lower in r²SCAN than its usual form), ferromagnetic fcc Ni and fcc Pd (ferromagnetic in r²SCAN, unlike the real metal; the moments lower that metal by about 10 meV per Pd atom).", "Our list of phases has no other structure of this formula, so none was compared.", "r²SCAN can give a metal moments that are too large, or that the real one lacks, and can choose the wrong order.", "r²SCAN's large moments on Mn made several metals' volumes over 5% too large in our tests."], "values": {"formation_energy_eV_per_atom": -0.397, "energy_above_hull_meV_per_atom": 54, "cohesive_energy_eV_per_atom": 4.24, "band_gap_eV": 0.0, "states_at_fermi_level_per_eV_per_atom": 0.45, "unenhanced_sommerfeld_coefficient_mJ_per_K2_per_mol_of_atoms": 1.06, "density_g_per_cm3": 9.44, "volume_Å3_per_atom": 14.28, "magnetic_order": "antiferromagnetic", "kind_of_order_is_decided_in_this_method": true, "net_moment_μB_per_formula_unit": 0.0, "dimensions_of_bonding": 3, "is_polar": false, "nearest_neighbours_Å": {"Mn–Pd": 2.66, "Ni–Pd": 2.68}, "neighbours": {"Mn1": "8 Pd at 2.68 Å, 2 Ni at 2.81 Å and 2 Mn at 2.87 Å [cuboctahedron]", "Mn2": "8 Pd (4 at 2.66 and 4 at 2.73 Å), 1 Ni at 2.74 Å and 3 Mn (2 at 2.81 and 1 at 2.87 Å) [cuboctahedron]", "Ni": "8 Pd at 2.68 Å and 4 Mn (2 at 2.74 and 2 at 2.81 Å) [cuboctahedron]", "Pd": "6 Mn (2 at 2.66, 2 at 2.68 and 2 at 2.73 Å), 2 Ni at 2.68 Å and 4 Pd (1 at 2.77, 2 at 2.81 and 1 at 2.84 Å) [cuboctahedron]"}, "lowest_mixture_of_other_formulas": [{"formula": "Mn7Pd9", "space_group": "I4/mmm", "share_of_atoms": 0.8, "formation_energy_eV_per_atom": -0.521, "structure_is_from": "the Materials Project"}, {"formula": "Ni", "share_of_atoms": 0.125}, {"formula": "MnPd2", "space_group": "Pnma", "share_of_atoms": 0.075, "formation_energy_eV_per_atom": -0.454, "structure_is_from": "the Materials Project"}], "energy_above_that_mixture_meV_per_atom": 54}, "structure": {"cell": {"a": 5.622, "b": 7.244, "c": 11.221}, "sites": [["Mn", "4a", 0, 0, 0], ["Mn", "8i", 0, 0, 0.256], ["Ni", "4b", 0, 0, 0.5], ["Pd", "16j", 0.25, 0.25, 0.1236]], "relaxed_in": "r²SCAN", "before_relaxation": {"source": "a calculated one from the Alexandria database", "space_group": "Fmmm", "cell": {"a": 5.763, "b": 7.085, "c": 11.497}, "sites": [["Mn", "4a", 0, 0, 0], ["Mn", "8i", 0, 0, 0.2583], ["Ni", "4b", 0, 0, 0.5], ["Pd", "16j", 0.25, 0.25, 0.1236]]}}, "run_times": {"relaxation_and_ground_state": ["The learned potential PET-OMat, first guess at the structure, which DFT may not use (8 atoms): 9 s on 4 vCPUs (AMD EPYC).", "r²SCAN single point, 13 runs (8 atoms, spin-polarised): from 11 s to 19 s (both of those: 384 k-points, light settings) on 4 vCPUs, summing to 3.2 min.", "r²SCAN single point, 14 runs (spin-polarised): from 8 s (16 atoms, 196 k-points, light settings) to 69 s (16 atoms, 420 k-points) on 16 vCPUs, summing to 6.0 min.", "r²SCAN relaxation, 3 runs (spin-polarised, 6 steps): from 18 s (8 atoms, 320 k-points) to 41 s (16 atoms, 160 k-points) on 16 vCPUs (Intel Xeon), summing to 82 s.", "r²SCAN single point with band energies (16 atoms, 420 k-points, bands at 173 k-points, spin-polarised): 72 s on 16 vCPUs (Intel Xeon).", "Together these used 2.5 vCPU-hours."]}}